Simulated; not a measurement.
{"formula": "CH5SeSBr3", "space_group": "P1", "property": "relaxed structure and formation energy", "method": {"name": "r²SCAN+rVV10", "program": "dft", "known_error": "On molecular and organic crystals with hydrogen in our tests, none with a Hubbard U, it put 14 formation energies 0.1 eV per atom below their measured enthalpies, and made volumes 5% too small, on average. Its competing phases and elements may have used any of our builds. Put on one zero, their energies agreed within 0.13 meV per atom in nine of ten, but about one magnetic run in fifty ended in another state."}, "notes": ["DFT took every step of the relaxation. No distortion of lower symmetry was looked for, except any that an order of spins or orbitals brings, so the crystal may be unstable against one.", "The hull is built from a list of measured and predicted phases of these elements, in the same method. Most of those were relaxed by a learned potential and then loosely by DFT, which in a few left the potential's cell as it was.", "The formation energy leaves out zero-point energy, which matters with so much hydrogen.", "A label such as C1 counts that element's sites, in the structure's order.", "Our list of phases has no other structure of this formula, so none was compared."], "caution": "Some of these results are doubtful; see the notes after them.", "values": {"formation_energy_eV_per_atom": -0.187, "energy_above_hull_meV_per_atom": 24, "cohesive_energy_eV_per_atom": 2.88, "band_gap_eV": 0.37, "gap_is_direct": false, "least_direct_gap_eV": 0.44, "density_g_per_cm3": 3.15, "volume_Å3_per_atom": 17.62, "magnetic_order": "none", "list_of_orders": [{"order": "parallel spins", "energy_meV_per_magnetic_atom": 0}, {"order": "no moments", "energy_meV_per_magnetic_atom": 8.1}], "dimensions_of_bonding": 1, "is_polar": true, "nearest_neighbours_Å": {"C–H": 1.09, "H–S": 1.38, "H–Br": 2.29, "Se–Br": 2.42}, "neighbours": {"C1 and C2": "3 H at 1.09 Å and 1 S at 1.81 to 1.82 Å", "H1, H2, H3, H8, H9 and H10": "1 C at 1.09 Å", "H4, H5, H6 and H7": "1 S at 1.38 Å, facing 1 Br at 2.29 to 2.31 Å (S–H···Br 159 to 175°)", "Se1": "4 Br at 2.42 to 2.86 Å", "Se2": "4 Br (2 at 2.43 to 2.47 and 2 at 2.78 to 2.85 Å, the nearest two 93° apart)", "S1 and S2": "2 H at 1.38 Å (92 to 93° apart) and 1 C at 1.81 to 1.82 Å", "Br1 and Br6": "2 Se (1 at 2.42 to 2.43 and 1 at 2.85 to 2.86 Å) (151° apart)", "Br2 and Br5": "1 Se at 2.47 to 2.51 Å", "Br3 and Br4": "2 H at 2.29 to 2.31 Å (bonded to other atoms) and 1 Se at 2.68 to 2.78 Å"}, "lowest_mixture_of_other_formulas": [{"formula": "H3SBr", "space_group": "R3m", "share_of_atoms": 0.455, "formation_energy_eV_per_atom": -0.253, "structure_is_from": "OQMD"}, {"formula": "HBr", "space_group": "Cmc2_1", "share_of_atoms": 0.364, "formation_energy_eV_per_atom": -0.264, "structure_is_from": "the Materials Project"}, {"formula": "C", "share_of_atoms": 0.091}, {"formula": "Se", "share_of_atoms": 0.091}], "energy_above_that_mixture_meV_per_atom": 24}, "structure": {"cell": {"a": 5.115, "b": 8.326, "c": 9.109, "alpha": 88.08, "beta": 89.08, "gamma": 89.94}, "sites": [["C", "1a", 0, 0, 0], ["C", "1a", -0.0092, 0.5841, 0.2732], ["H", "1a", -0.0058, 0.5171, 0.1729], ["H", "1a", 0.1665, 0.6564, 0.2822], ["H", "1a", 0.1711, 1.0755, 0.0129], ["H", "1a", 0.1974, 0.025, 0.7563], ["H", "1a", 0.1816, 0.3477, 0.3773], ["H", "1a", 0.7881, 0.3482, 0.3755], ["H", "1a", 0.8092, 0.0263, 0.7576], ["H", "1a", 0.816, 0.658, 0.2808], ["H", "1a", 1.0062, 0.8948, 0.0736], ["H", "1a", 0.8218, 0.0688, 0.0173], ["Se", "1a", 0.5241, 0.4733, 0.8383], ["Se", "1a", 0.464, 0.9546, 0.3698], ["S", "1a", -0.0173, 0.4445, 0.4293], ["S", "1a", 0.0017, 0.9265, 0.8143], ["Br", "1a", 0.0049, 1.0035, 0.4242], ["Br", "1a", 0.5016, 0.7198, -0.0105], ["Br", "1a", 0.4864, 0.2492, 0.2163], ["Br", "1a", 0.5055, 0.21, 0.6775], ["Br", "1a", 0.4818, 0.7149, 0.5375], ["Br", "1a", 0.9775, 0.4199, 0.8917]], "relaxed_in": "r²SCAN+rVV10", "before_relaxation": {"source": "a calculated one from the Alexandria database", "space_group": "P1", "cell": {"a": 5.08, "b": 9.071, "c": 10.18, "alpha": 88.37, "beta": 89.98, "gamma": 89.95}, "sites": [["C", "1a", 0, 0, 0], ["C", "1a", 0.0013, 0.5305, 0.2973], ["H", "1a", 0.0019, 0.4867, 0.1982], ["H", "1a", 0.1773, 0.5967, 0.3149], ["H", "1a", 0.1815, 0.9553, 0.0434], ["H", "1a", 0.1992, 0.0525, 0.7855], ["H", "1a", 0.2018, 0.296, 0.3632], ["H", "1a", 0.8001, 0.2963, 0.363], ["H", "1a", 0.8014, 0.0511, 0.7852], ["H", "1a", 0.825, 0.5968, 0.3145], ["H", "1a", 0.8299, 0.9445, 0.0451], ["H", "1a", 0.9887, 0.1196, 0.0096], ["Se", "1a", 0.5, 0.4615, 0.8676], ["Se", "1a", 0.5015, 0.916, 0.4175], ["S", "1a", 0.0008, 0.3817, 0.4199], ["S", "1a", 0.0014, 0.9532, 0.8282], ["Br", "1a", 0.0014, 0.9677, 0.4662], ["Br", "1a", 0.4991, 0.6872, 0], ["Br", "1a", 0.5012, 0.1797, 0.2568], ["Br", "1a", 0.5006, 0.21, 0.7188], ["Br", "1a", 0.5017, 0.6884, 0.5532], ["Br", "1a", 0.9998, 0.4136, 0.9177]]}}, "notes_on_the_results": {"notes": ["With a gap as narrow as this crystal's, r²SCAN+rVV10 can put the wrong valley lowest, as it does in Ge.", "The crystal's relaxation moved far from the starting structure.", "Through its 4 Br, each Se shares corners with 2 Se (Se–Br–Se 151°). That count leaves out C and S.", "The strongest bonds, judged by their lengths, form chains and separate CH₅S groups, and the shortest contact between those is H–Br at 2.29 Å. Between atoms other than H it is Se–Br at 3.35 Å.", "The formation energy is relative to graphite, H₂ molecules, trigonal Se, orthorhombic S₈ and solid Br₂.", "This is the lowest state found from two collinear starts. The list's distances and energies, per magnetic atom, are from rougher runs with fewer k-points, on the structure to which parallel spins first relaxed. The atoms that count as magnetic here are half of the Se.", "With fewer k-points, parallel spins kept moments of up to 0.1 μB, which their final run lost.", "The band gap is indirect, from the zone-boundary point k = (0.5, 0.5, 0) to the zone-boundary point k = (0.5, 0, 0). The least direct gap lies at the zone-boundary point k = (0.5, 0.5, 0). Here k is in the reciprocal axes of the conventional cell.", "In r²SCAN+rVV10, a gap as narrow as this crystal's is often half the real one, or less."]}, "run_times": {"relaxation_and_ground_state": ["The learned potential PET-MAD, first guess at the structure, which DFT may not use (22 atoms): 21 s on 4 vCPUs (AMD EPYC).", "r²SCAN+rVV10 single point, 5 runs (22 atoms): from 5 s (48 k-points, light settings) to 23 s (48 k-points, spin-polarised, light settings) on 16 vCPUs, summing to 64 s.", "r²SCAN+rVV10 relaxation, 9 runs (22 atoms): from 10 s (48 k-points, spin-polarised, 2 steps) to 9.0 min (224 k-points, spin-polarised, 11 steps) on 16 vCPUs, summing to 20 min.", "r²SCAN+rVV10 single point with band energies, 2 runs (22 atoms, 60 k-points): 9 s (bands at 14 k-points) and 27 s (bands at 178 k-points) on 16 vCPUs.", "Together these used 5.7 vCPU-hours."]}}